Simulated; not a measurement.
{"formula": "LiPu2Nb3N6", "space_group": "C2/m", "property": "magnetic ground state among collinear orders", "method": {"name": "r²SCAN", "program": "dft", "known_error": "On compounds of Ce, Yb and the actinides in our tests, it told rightly whether a magnet has a net moment or is an antiferromagnet in 29 of 41, and gave moments to 30 of 43 that have no magnetic order."}, "notes": ["The moments are spins alone, and a site's is that within a sphere whose radius is about 0.4 of its atom's shortest bond.", "A label such as Nb2 counts that element's sites, in the structure's order.", "The values with spin–orbit coupling rest on a further run, with no atom moved and the spins started along c. All the others leave it out. A small change in an actinide's spin doesn't show that the coupling matters little.", "A partly filled 5f shell has several states in r²SCAN, and a calculation can end in one that is up to 0.1 eV per atom above the lowest, with another gap and another ranking of the magnetic orders. In our tests, r²SCAN's volumes for metals with moments on plutonium ran from 6% too small to 10% too large.", "The moments on plutonium are the spins alone, without the orbital moment, which opposes the spin and is usually as large or larger. The real moments on plutonium, and their order, may be quite different, and in many such metals they vanish.", "The fillings of the 5f orbitals in these states weren't compared, so some of the difference between them may not be a coupling of the spins.", "r²SCAN puts the filled 5f levels of plutonium too high and the empty ones too low, so the real gap may be much wider than r²SCAN's.", "The ground state's two gaps alone don't show whether spin–orbit coupling has inverted the bands."], "caution": "Some of these results are doubtful; see the notes after them.", "structure": {"cell": {"a": 14.279, "b": 3.201, "c": 6.502, "beta": 104.95}, "sites": [["Li", "2a", 0, 0, 0], ["Pu", "4i", 0.3414, 0, 0.6817], ["Nb", "2c", 0, 0, 0.5], ["Nb", "4i", 0.3475, 0, 0.1819], ["N", "4i", 0.1636, 0, 0.5998], ["N", "4i", 0.1673, 0, 0.0566], ["N", "4i", 0.4929, 0, 0.2557]], "relaxed_in": "r²SCAN", "starting_structure": "a calculated one from the Alexandria database"}, "values": {"magnetic_order": "antiferromagnetic", "kind_of_order_is_decided_in_this_method": true, "net_moment_μB_per_formula_unit": 0.0, "site_moments_μB": {"Pu": [3.99, -3.99], "Nb2": [0.08, -0.08], "N1": [0.05, -0.05], "N2": [0.09, -0.09], "N3": [0.05, -0.05]}, "with_spin_orbit": {"sizes_of_spin_moments_μB": {"Pu": 3.75}}, "without_it_on_the_same_k_points": {"sizes_of_spin_moments_μB": {"Pu": 3.99}}, "list_of_orders": [{"order": "spins opposed in none of the Pu–Pu pairs at 3.20 Å, none at 3.34 Å, all at 5.26 Å and none at 5.67 Å", "energy_meV_per_magnetic_atom": -3.2}, {"order": "parallel spins", "energy_meV_per_magnetic_atom": 0}, {"order": "spins opposed in none of the Pu–Pu pairs at 3.20 Å, none at 3.34 Å, all at 5.26 Å and all at 5.67 Å", "energy_meV_per_magnetic_atom": 10.9}, {"order": "spins opposed in none of the Pu–Pu pairs at 3.20 Å, none at 3.34 Å, none at 5.26 Å and all at 5.67 Å", "energy_meV_per_magnetic_atom": 14.3}, {"order": "the ground state's order (spins opposed in none of the Pu–Pu pairs at 3.20 Å, all at 3.34 Å, none at 5.26 Å and all at 5.67 Å)", "energy_meV_per_magnetic_atom": 24}, {"order": "spins opposed in all of the Pu–Pu pairs at 3.20 Å, half at 3.34 Å, none at 5.26 Å and none at 5.67 Å", "energy_meV_per_magnetic_atom": 25}]}, "ground_state": {"method": "r²SCAN", "program": "dft", "energy_above_hull_meV_per_atom": 42}, "notes_on_the_results": {"notes": ["By their coarse meshes of k-points, the list's energies can be several meV off.", "Spins are parallel out to 3.20 Å, and opposed in all of the Pu–Pu pairs at 3.43 Å. The spins form (001) layers 2.3 to 4.0 Å apart, two up and two down.", "This is the lowest state found from 13 collinear starts. The list's distances and energies, per Pu, are from rougher runs with fewer k-points, on the structure relaxed from parallel spins. With the two compared states relaxed and with the full k-points, this state lies 37 meV per Pu below parallel spins. The order that is lowest in the list ends 27 meV per Pu above this one. The list leaves out further states, from +14.9 up.", "This order ends lower than in the list, after a relaxation that strains the crystal by up to 1.6% and shifts atoms by up to 0.10 Å."]}}